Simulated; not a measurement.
{"formula": "Ba2LaGaS5", "space_group": "P-1", "property": "electronic permittivity and Born charges", "method": {"name": "HSE06 perturbation theory, with the ions held, on the structure from r²SCAN+rVV10", "program": "dft", "known_error": "In our tests of HSE06 on 19 crystals without moments, the electronic permittivity was typically 2% from the measured one, and at worst 35% too low."}, "notes": ["The indices and the reflectance, at normal incidence, hold well below the gap and above the vibrations, and the polarisability is by Clausius and Mossotti's relation. A single permittivity is a mean over directions, and the single index and the reflectance follow from the mean electronic permittivity. The principal indices are listed lowest first, and the birefringence is their spread.", "Tensors have x along a and y in the plane of a and b, and a Born tensor is that of the atom at its site's listed position, with a row for each direction of the field. An element's sites are numbered in the structure's order.", "The structure's stability wasn't tested in HSE06.", "The remaining notes are on the crystal's structure and ground state.", "The gap in r²SCAN+rVV10 is typically 20 to 30% too narrow, by our tests."], "caution": "Some of these results are doubtful; see the notes after them.", "structure": {"cell": {"a": 7.063, "b": 8.651, "c": 9.284, "alpha": 104.33, "beta": 102.83, "gamma": 108.19}, "sites": [["Ba", "2i", 0.1314, 0.4761, 0.2994], ["Ba", "2i", 0.1744, 0.9946, 0.3028], ["La", "2i", 0.4925, 0.2317, 0.9945], ["Ga", "2i", 0.3006, 0.3681, 0.6823], ["S", "2i", -0.0093, 0.2366, 0.4912], ["S", "2i", 0.1952, 0.9045, 0.9482], ["S", "2i", 0.2, 0.4014, 0.9094], ["S", "2i", 0.4788, 0.6383, 0.6822], ["S", "2i", 0.4893, 0.1959, 0.6761]], "relaxed_in": "r²SCAN+rVV10", "starting_structure": "a guess, made by putting other elements into another crystal's structure, and relaxing or resizing it with learned potentials"}, "values": {"electronic_permittivity": 4.79, "refractive_index": 2.19, "principal_refractive_indices": [2.158, 2.184, 2.226], "birefringence": 0.068, "reflectance_below_the_gap": 0.139, "electronic_polarisability_Å3_per_formula_unit": 32.9, "electronic_permittivity_tensor": [[4.68, -0.09, 0], [-0.09, 4.93, 0], [0, 0, 4.77]], "born_charges_e": [{"site": "Ba1", "mean": 2.66, "tensor": [[2.96, -0.02, 0.06], [0.09, 2.44, -0.07], [-0.09, -0.2, 2.57]]}, {"site": "Ba2", "mean": 2.82, "tensor": [[2.71, 0.15, -0.23], [0.03, 2.95, 0.07], [-0.29, 0.11, 2.81]]}, {"site": "La", "mean": 3.7, "tensor": [[3.07, -0.48, 0.01], [-0.47, 4.42, -0.03], [0.17, 0, 3.61]]}, {"site": "Ga", "mean": 2.25, "tensor": [[2.2, -0.08, 0.04], [-0.08, 2.35, -0.03], [0.12, 0.04, 2.2]]}, {"site": "S1", "mean": -2.02, "tensor": [[-1.92, 0.02, 0.08], [0.04, -1.97, 0.04], [0.08, 0.02, -2.17]]}, {"site": "S2", "mean": -2.57, "tensor": [[-2.59, 0.15, -0.29], [0.15, -3.19, -0.16], [-0.33, -0.15, -1.94]]}, {"site": "S3", "mean": -2.33, "tensor": [[-2.15, 0.17, 0.05], [0.16, -2.48, 0.05], [-0.03, 0.03, -2.35]]}, {"site": "S4", "mean": -2.24, "tensor": [[-1.87, -0.34, 0.2], [-0.39, -2.5, -0.15], [0.23, -0.04, -2.37]]}, {"site": "S5", "mean": -2.26, "tensor": [[-2.4, 0.44, 0.08], [0.47, -2.02, 0.27], [0.14, 0.18, -2.36]]}]}, "ground_state": {"method": "r²SCAN+rVV10", "program": "dft", "energy_above_hull_meV_per_atom": 12, "magnetic_order": "none"}, "notes_on_the_results": {"notes": ["Those differ slightly, which adds to the error of any difference between the runs, and can by itself fail a check.", "The field's first k-mesh was too coarse, so HSE06's response is from a finer one.", "The remaining notes are on the crystal's structure and ground state.", "The crystal lies 12 meV per atom above another structure of this formula, one from our own calculations in space group Ima2."]}, "run_times": {"this_property": ["HSE06 single point (18 atoms, 12 k-points): 24 s on 16 vCPUs (AMD EPYC).", "HSE06 DFPT permittivity and Born charges with their ground state (18 atoms, 12 k-points): 12 min on 32 vCPUs (AMD EPYC).", "r²SCAN DFPT permittivity and Born charges with their ground state (18 atoms, 12 k-points): 74 s on 16 vCPUs (AMD EPYC).", "r²SCAN DFPT permittivity and Born charges with their ground state (18 atoms, 36 k-points, further k-points of its own for the field's response): 31 s on 16 vCPUs (AMD EPYC).", "HSE06 DFPT permittivity and Born charges with their ground state (18 atoms, 36 k-points, further k-points of its own for the field's response): 3.0 min on 32 vCPUs (AMD EPYC).", "Together these used 8.5 vCPU-hours."]}}